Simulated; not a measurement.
{"formula": "CrRu2Zn", "space_group": "P4/mmm", "property": "Bader charges", "method": {"name": "r²SCAN, with Bader's analysis of the density", "program": "our DFT code", "known_error": "In our tests on over 100 crystals, our DFT code's and VASP's mean charges of an element differed by 0.01 e in the median, and by about 0.3 e at most, in perchlorates, where our DFT code's match a calculation with all the electrons."}, "notes": ["A Bader charge is not an oxidation state: in a salt it's usually smaller, and in an alloy it also counts how the atoms share the space.", "Our own script averages the atoms' charges, and gives any maximum of the density on a bond between two like atoms of a non-metal or metalloid to those atoms.", "Electrons between the atoms, as in an electride, count as an atom's unless the density has a maximum there.", "The remaining notes are on the crystal's structure and ground state.", "r²SCAN puts the magnetic metals Cr, Fe and Co too low in energy beside many of their compounds, so one that has been made can seem unstable, most of all where that element is among its competing phases.", "r²SCAN can give a metal moments that are too large, or that the real one lacks, and can choose the wrong order."], "caution": "The crystal's structure or ground state is in some doubt; see the notes after the results.", "structure": {"cell": {"a": 2.922, "c": 6.131}, "sites": [["Cr", "1a", 0, 0, 0], ["Ru", "2h", 0.5, 0.5, 0.2408], ["Zn", "1b", 0, 0, 0.5]], "relaxed_in": "r²SCAN", "starting_structure": "a calculated one from the Alexandria database"}, "values": {"mean_charges_e": {"Cr": 0.87, "Ru": -0.58, "Zn": 0.29}, "mean_basin_volumes_Å3": {"Cr": 9.3, "Ru": 16.1, "Zn": 10.8}}, "ground_state": {"method": "r²SCAN", "program": "our DFT code", "energy_above_hull_meV_per_atom": 83, "magnetic_order": "ferromagnetic", "kind_of_order_is_decided_in_this_method": false}, "notes_on_the_results": {"notes": ["The remaining notes are on the crystal's structure and ground state.", "The magnetic order is undecided, since the lowest states are too close to rank with confidence."]}, "run_times": {"this_property": ["Our DFT code, r²SCAN single point with Bader charges (4 atoms, 4,096 k-points, spin-polarised): 83 s on 4 vCPUs (AMD EPYC)."]}}